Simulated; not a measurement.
{"formula": "Ca(BH4)2", "space_group": "P4_2/m", "property": "band gap", "method": {"name": "HSE06, without phonons or spin–orbit coupling, but for the values that name the coupling", "program": "dft"}, "caution": "The crystal's structure or ground state is in some doubt; see the notes after the results.", "values": {"band_gap_eV": 6.58, "gap_type": "indirect", "valence_top_at": "M", "conduction_bottom_at": "Γ", "least_direct_gap_eV": 6.75, "least_direct_gap_at": "M", "band_gap_with_spin_orbit_eV": 6.58}, "structure": {"cell": {"a": 6.685, "c": 4.373}, "sites": [["Ca", "2c", 0, 0.5, 0], ["B", "4j", 0.2792, 0.1844, 0], ["H", "4j", 0.0981, 0.1734, 0], ["H", "4j", 0.3336, 0.0111, 0], ["H", "8k", 0.2733, 0.6599, 0.2742]], "relaxed_in": "r²SCAN", "starting_structure": "a calculated one from the Materials Project"}, "ground_state": {"method": "r²SCAN", "program": "dft", "energy_above_hull_meV_per_atom": 9, "band_gap_eV": 5.69, "magnetic_order": "none"}, "notes_on_the_results": {"notes": ["Spin–orbit coupling doesn't change the gap in r²SCAN on this structure, and so is taken not to change HSE06's.", "The remaining notes are on the crystal's structure and ground state.", "The crystal's relaxation began in space group P-4 with 22 atoms in the primitive cell, and ended within 0.03 Å of the higher symmetry of space group P4_2/m.", "The crystal lies 9 meV per atom above another structure of this formula, one from the Materials Project in space group Fddd."], "on_the_method": {"known_error": "In our tests on 19 crystals other than halides to which it gave over 6 eV, HSE06 missed the measured gap, mostly an edge of absorption, by 0.65 eV on average, and was usually too narrow."}}, "run_times": {"this_property": ["HSE06 single point with band energies (22 atoms, 45 k-points, bands at 6 k-points): 8 s on 16 vCPUs (AMD EPYC).", "r²SCAN+SOC single point with band energies (22 atoms, 48 k-points, with a search for the band edges over many further k-points): 9 s on 16 vCPUs (AMD EPYC).", "Together these used 4.5 vCPU-minutes.", "Of these, the runs added for a study of the band edges with spin–orbit coupling (methods run: r²SCAN+SOC) used 2.4 vCPU-minutes.", "A calculation may also rest on runs that weren't added for it."]}}